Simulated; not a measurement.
{"formula": "Hf2TiNi4As4", "space_group": "Pm", "property": "plasma frequency and Fermi velocity", "method": {"name": "r²SCAN", "program": "The DFT code and BoltzTraP2 26.3.1", "known_error": "In our tests on 28 metals, its plasma frequencies missed the measured ones by 13% in the median and were mostly too high, most of all in the magnets Fe and FeSn, at 1.7 and 2.6 times the measured."}, "notes": ["BoltzTraP2 interpolated the bands from 893 irreducible k-points. The sums over the Fermi surface are at 300 K, without spin–orbit coupling. The plasma frequency is Drude's, unscreened. All electrons are taken to have one mean free path λ, which isn't calculated. Correlations that make electrons heavier are left out."], "caution": "Some of these results are doubtful; see the notes after them.", "values": {"plasma_frequency_eV": 0.92, "rms_fermi_velocity_1e5_m_per_s": 1.97, "resistivity_times_mean_free_path_1e-16_ohm_m2": 124, "lowest_plasma_frequency_eV": 0.6, "highest_plasma_frequency_eV": 1.19, "resistivity_times_mean_free_path_along_best_axis_1e-16_ohm_m2": 76.1, "resistivity_times_mean_free_path_along_worst_axis_1e-16_ohm_m2": 263}, "structure": {"cell": {"a": 6.276, "b": 3.747, "c": 7.155, "beta": 90.2}, "sites": [["Hf", "1a", 0, 0, 0], ["Hf", "1b", 0.0625, 0.5, 0.3786], ["Ti", "1a", 0.5089, 0, 0.8712], ["Ni", "1a", 0.3869, 0, 0.2502], ["Ni", "1a", 0.9101, 0, 0.6284], ["Ni", "1b", 0.1633, 0.5, 0.7482], ["Ni", "1b", 0.6838, 0.5, 0.1272], ["As", "1a", 0.3038, 0, 0.5725], ["As", "1a", 0.7572, 0, 0.3211], ["As", "1b", 0.3055, 0.5, 0.0603], ["As", "1b", 0.774, 0.5, 0.7904]], "relaxed_in": "r²SCAN", "starting_structure": "a calculated one from the Open Quantum Materials Database"}, "ground_state": {"method": "r²SCAN", "program": "dft", "energy_above_hull_meV_per_atom": 0, "magnetic_order": "none"}, "notes_on_the_results": {"notes": ["The plasma frequency is 1.19 eV along b, 0.87 at 19° from the normal to the ab plane and 0.60 at 19° from a, with a root mean square of 0.92. On their own k-mesh, these sums have 0.13 states per eV and atom at the Fermi level.", "The resistivity times λ is 76.1 × 10⁻¹⁶ Ω m² along b, 140 at 17° from the normal to the ab plane and 263 at 17° from a, with a harmonic mean of 124.", "In this method it has few carriers, whose number rests on a slight overlap of the bands, so these figures are only rough."]}, "run_times": {"this_property": ["r²SCAN single point with band energies, 5 runs (11 atoms, 256 k-points): from 20 s (bands at 130 k-points) to 77 s (bands at 893 k-points) on 16 vCPUs (AMD EPYC), summing to 3.5 min.", "BoltzTraP2, band interpolation and Boltzmann transport, 3 runs (11 atoms, 4 bands): from 3 s (130 irreducible k-points) to 7 s (893 irreducible k-points) on 4 vCPUs (Intel Xeon), summing to 13 s.", "Together these used 56 vCPU-minutes."]}}